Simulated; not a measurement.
{"formula": "KBaYSi2O7", "space_group": "P2_1/c", "property": "Bader charges", "method": {"name": "r²SCAN, with Bader's analysis of the density", "program": "our DFT code", "known_error": "In our tests on over 100 crystals, our DFT code's and VASP's mean charges of an element differed by 0.01 e in the median, and by about 0.3 e at most, in perchlorates, where our DFT code's match a calculation with all the electrons."}, "notes": ["Sites are numbered by element in the order of the structure's list, and are given only where an element's atoms differ by 0.05 e or more.", "A Bader charge is not an oxidation state: in a salt it's usually smaller, and in an alloy it also counts how the atoms share the space.", "Our own script averages the atoms' charges, and gives any maximum of the density on a bond between two like atoms of a non-metal or metalloid to those atoms.", "The remaining notes are on the crystal's structure and ground state.", "The gap in r²SCAN is typically 20 to 30% too narrow, by our tests."], "values": {"mean_charges_e": {"K": 0.86, "Ba": 1.63, "Y": 2.3, "Si": 3.3, "O": -1.63}, "charges_of_unlike_sites_e": {"O1": -1.61, "O2": -1.7, "O3": -1.62, "O4": -1.61, "O5": -1.62, "O6": -1.62, "O7": -1.62}, "mean_basin_volumes_Å3": {"K": 20.0, "Ba": 23.5, "Y": 12.5, "Si": 2.8, "O": 16.5}}, "structure": {"cell": {"a": 9.78, "b": 5.729, "c": 14.237, "beta": 117.01}, "sites": [["K", "4e", 0.0041, 0.2347, 0.1351], ["Ba", "4e", 0.4648, 0.2309, 0.328], ["Y", "4e", 0.2612, 0.2406, 0.5218], ["Si", "4e", 0.171, 0.7447, 0.1464], ["Si", "4e", 0.3265, 0.7287, 0.3786], ["O", "4e", 0.0088, 0.2404, 0.4361], ["O", "4e", 0.1777, 0.7029, 0.7638], ["O", "4e", 0.2577, 0.0013, 0.6513], ["O", "4e", 0.2639, 0.5395, 0.6271], ["O", "4e", 0.2998, 0.0347, 0.9083], ["O", "4e", 0.3239, 0.5807, 0.9612], ["O", "4e", 0.4798, 0.7431, 0.3613]], "relaxed_in": "r²SCAN", "starting_structure": "a measured one from the Crystallography Open Database"}, "ground_state": {"method": "r²SCAN", "program": "our DFT code", "energy_above_hull_meV_per_atom": 0, "magnetic_order": "none"}, "run_times": {"this_property": ["Our DFT code, r²SCAN single point with Bader charges (48 atoms, 60 k-points): 38 s on 16 vCPUs (AMD EPYC)."]}}